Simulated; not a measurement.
{"formula": "CaRh2B2", "space_group": "Fddd", "property": "Seebeck coefficient against doping and temperature", "of": {"carriers": "holes"}, "method": {"name": "Boltzmann equation at a constant relaxation time, on r²SCAN's bands with spin–orbit coupling", "program": "The DFT code and BoltzTraP2 26.3.1", "known_error": "In our tests on six undoped semimetals at 300 K, it had the wrong sign in four, and missed the measured coefficients by 9 to 177 μV/K. In later tests with the DFT code on ScAs and WSi₂, whose bands overlap by over 1 eV, it had the right signs, and missed their small coefficients by up to 7 μV/K. Our only test on a doped crystal whose bands overlap by over 0.1 eV in r²SCAN was Cu₃SbSe₄, which is really a semiconductor, and there it missed measured coefficients by up to 340 μV/K."}, "notes": ["BoltzTraP2 interpolated the bands from 836 k-points that symmetry leaves distinct, and misses further points near the edges by about 9 meV.", "Each mass is that of one parabolic band with as many holes and the same conductivity or Seebeck coefficient. Those are of the holes alone, and count the undoped crystal's own among them.", "The values without an axis are for grains of all orientations side by side.", "While one sign of carrier conducts, the coefficient depends on how the relaxation time changes with energy, and not on its length. The second set of values has scattering in proportion to the density of states, which in doped crystals missed measurements by more, nearly always falling short, and sometimes had the wrong sign. Among undoped semimetals it had the measured sign in CoSi, NbP, NbAs, TaAs and ScAs, but on r²SCAN's bands not in Fe₂VAl.", "Doping only moves the Fermi level in the static crystal's bands, which is crude at 10²¹ per cm³. Phonon drag and polarons are left out, and whether the crystal can be so doped or so heated isn't calculated."], "caution": "Some of these results are doubtful; see the notes after them.", "values": {"net_doping_per_cm3": [1e+18, 1e+19, 1e+20, 1e+21], "seebeck_coefficient_microvolt_per_K": {"300 K": [8, 8, 8, 11], "600 K": [13, 14, 15, 23], "900 K": [16, 16, 18, 30]}, "seebeck_coefficient_with_scattering_by_density_of_states_microvolt_per_K": {"300 K": [5, 4, 4, 3], "600 K": [12, 12, 11, 10], "900 K": [20, 20, 19, 21]}, "seebeck_coefficient_by_axis_microvolt_per_K": {"a": {"300 K": [-13, -13, -14, -19], "600 K": [-27, -27, -27, -31], "900 K": [-42, -42, -42, -41]}, "b": {"300 K": [15, 15, 15, 15], "600 K": [29, 29, 29, 31], "900 K": [40, 40, 40, 44]}, "c": {"300 K": [32, 32, 32, 34], "600 K": [53, 53, 55, 64], "900 K": [62, 62, 65, 77]}}, "conductivity_over_relaxation_time_1e18_per_ohm_m_s": {"300 K": [110, 110, 110, 120], "600 K": [110, 110, 110, 120], "900 K": [120, 120, 120, 130]}, "conductivity_over_relaxation_time_by_axis_1e18_per_ohm_m_s": {"a": {"300 K": [130, 130, 120, 100], "600 K": [120, 120, 120, 100], "900 K": [130, 120, 120, 110]}, "b": {"300 K": [140, 140, 140, 160], "600 K": [140, 140, 140, 170], "900 K": [150, 150, 150, 170]}, "c": {"300 K": [65, 66, 68, 98], "600 K": [73, 73, 75, 100], "900 K": [85, 86, 88, 110]}}, "undoped_seebeck_coefficient_microvolt_per_K": {"300 K": 8, "600 K": 13, "900 K": 16}, "undoped_seebeck_coefficient_with_scattering_by_density_of_states_microvolt_per_K": {"300 K": 5, "600 K": 12, "900 K": 20}, "undoped_seebeck_coefficient_by_axis_microvolt_per_K": {"a": {"300 K": -13, "600 K": -27, "900 K": -42}, "b": {"300 K": 15, "600 K": 29, "900 K": 40}, "c": {"300 K": 32, "600 K": 53, "900 K": 62}}, "undoped_conductivity_over_relaxation_time_1e18_per_ohm_m_s": {"300 K": 110, "600 K": 110, "900 K": 120}, "undoped_conductivity_over_relaxation_time_by_axis_1e18_per_ohm_m_s": {"a": {"300 K": 130, "600 K": 120, "900 K": 130}, "b": {"300 K": 140, "600 K": 140, "900 K": 150}, "c": {"300 K": 65, "600 K": 73, "900 K": 85}}, "undoped_carriers_of_each_sign_per_cm3": {"300 K": 8.4e+20, "600 K": 9.2e+20, "900 K": 1.1e+21}, "fermi_level_below_the_valence_band_top_eV": {"300 K": [0.24, 0.24, 0.25, 0.33], "600 K": [0.24, 0.24, 0.25, 0.33], "900 K": [0.24, 0.24, 0.25, 0.32]}, "conductivity_mass_in_electron_masses": {"300 K": [0.39, 0.39, 0.4, 0.47], "600 K": [0.42, 0.42, 0.43, 0.48], "900 K": [0.45, 0.45, 0.46, 0.5]}, "seebeck_mass_in_electron_masses": {"300 K": [1.1, 1.1, 1.1, 1.3], "600 K": [1.2, 1.2, 1.2, 1.4], "900 K": [1.3, 1.3, 1.3, 1.4]}, "highest_power_factor_over_relaxation_time_1e10_W_per_m_K2_s": {"300 K": 1.4, "600 K": 6.6, "900 K": 12}, "doping_at_that_power_factor_per_cm3": {"300 K": 1e+21, "600 K": 1e+21, "900 K": 1e+21}, "seebeck_coefficient_at_that_power_factor_microvolt_per_K": {"300 K": 11, "600 K": 23, "900 K": 30}, "overlap_of_these_bands_eV": 0.58}, "structure": {"origin_choice": 2, "cell": {"a": 5.922, "b": 9.225, "c": 10.515}, "sites": [["Ca", "8a", 0.125, 0.125, 0.125], ["Rh", "16g", 0.125, 0.125, 0.4946], ["B", "16f", 0.125, 0.4489, 0.125]], "relaxed_in": "r²SCAN", "starting_structure": "a measured one from the Crystallography Open Database"}, "ground_state": {"method": "r²SCAN", "program": "dft", "energy_above_hull_meV_per_atom": 0, "magnetic_order": "none"}, "notes_on_the_results": {"notes": ["The undoped crystal's own electrons and holes change the coefficient by 10 μV/K or more up to 10²¹ per cm³ at 300 K, up to 10²¹ at 600 K and up to 10²¹ at 900 K, and the second set's often at heavier doping and lower temperature too. Those values hang on the overlap, and on giving electrons and holes the same relaxation time. r²SCAN can close a real gap. HSE06 gives these bands no gap.", "The bands have an overlap of 0.58 eV, against an overlap of 0.62 eV without spin–orbit coupling. A narrow gap or an overlap can change much with the method, and these results with it.", "Within 0.3 eV of their top, the valence bands have maxima at a point near k = (0.14, 0.5, 0.17) (4 valleys). Here k is in the reciprocal axes of the conventional cell. Valleys with a barrier of under 15 meV between them count as one.", "If the real crystal has a gap, even HSE06 may leave it too narrow or closed, since the structure was relaxed without one, which can move the bonds that set it.", "The undoped values hang on the overlap, and the coefficient above all on the assumption that electrons and holes have the same relaxation time.", "The highest power factor is sought among the dopings of 10¹⁷ to 10²¹ per cm³ that give the coefficient the carriers' own sign, and leave the Fermi level within 0.5 eV of the overlap. At 300, 600 and 900 K it is still rising at one of those limits. At 300, 600 and 900 K its coefficient is under 100 μV/K in size, so the carriers' own conduction of heat would leave a poor thermoelectric."]}, "run_times": {"this_property": ["r²SCAN+SOC single point with band energies, 4 runs (10 atoms, 360 k-points): from 21 s (bands at 57 k-points) to 47 s (bands at 290 k-points) on 16 vCPUs (AMD EPYC), summing to 2.3 min.", "BoltzTraP2, band interpolation and Boltzmann transport (10 atoms, 9 bands, 836 irreducible k-points): 40 s on 4 vCPUs (AMD EPYC).", "BoltzTraP2, band interpolation and search for valleys (10 atoms, 9 bands, 836 irreducible k-points): 43 s on 4 vCPUs (AMD EPYC).", "Together these used 42 vCPU-minutes."]}}